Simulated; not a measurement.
{"property": "adsorption energy", "adsorbate": "O2", "adsorbate_name": "oxygen", "adsorbate_formula": "O2", "surface": "bare hexagonal La₂O₃(0001)", "series": ["Adsorption of light diatomic gases on bare hexagonal La₂O₃(0001), changing the molecule", "Adsorption of oxidants on bare hexagonal La₂O₃(0001), changing the oxidant", "Adsorption of O2 on bare oxides, changing the oxide", "Adsorption of O2 on hexagonal La₂O₃(0001), changing how the surface is ended"], "definition": "The energy of the slab with one adsorbate, less those of the relaxed clean slab and the free adsorbate, so that a negative one means binding. It has no zero-point, thermal or spin–orbit term.", "method": "Plane-wave PAW DFT, with a dipole correction and Gaussian smearing of 0.01 eV, extrapolated to none. r²SCAN+rVV10 relaxed the slabs at a cutoff of 570 eV with the Γ point. rev-vdW-DF2, RPBE-D3, HSE06-D3 and ωB97M-V are self-consistent single points on those structures, at 510 eV (570 for ωB97M-V). D3 is the dftd3 library's, with zero damping for RPBE and Becke–Johnson damping for HSE06. The free adsorbate is in a box, at Γ. The DFT code's cutoffs are the middle of a smooth edge, and its single points have its search for lower electronic states. Its runs with the adsorbate are spin-polarised, with a free moment.", "slab": "The slab was cut from the bulk crystal, with 2 layers of five planes, of which the lowest is held. Its back is bare and relaxed. Its cell has 54 O and 36 La, and one adsorbate on one side, which is 0.83 per nm².", "search": "The learned potential PET-MAD with D3 proposed poses from 80 starts and 24 further moves. DFT took a few steps in 11 trials, starting with 0 or 2 unpaired electrons, and went on to relax 4. The search was for the whole molecule, and didn't look for its reactions, whose products may lie much lower. Starts were put in contact, so a barrier may lie between the gas and a structure here.", "known_errors": "Against 25 measured energies of small molecules on bare MgO, TiO₂ and ZnO, r²SCAN+rVV10 passed our check. It missed them by 0.12 eV on average (20% of their mean), always binding too strongly, and changes between like cases by 0.08 eV (23%). The other methods' errors in the energies were 9% in rev-vdW-DF2, 17% in RPBE-D3, 24% in HSE06-D3 and 19% in ωB97M-V. None of those adsorbates was a radical or a reactive fragment, so this case counts as unchecked. In 76 adsorptions of molecules on silicon and, less often, its oxide and nitride, mostly weak ones, the mean differences from our values corrected to CCSD(T) were 8% (0.05 eV) for r²SCAN+rVV10, 10% for rev-vdW-DF2, 12% for ωB97M-V, 15% for RPBE-D3 and 17% for HSE06-D3. In 70 random cases, two searches that were at least as thorough as this one differed by over 0.05 eV in five (by up to 1.2 eV, or about 50%), and in a sixth only one of them found a minimum with the molecule whole. So a lower structure is missed in a few per cent or more. In 25 cases, 1.3 to 2 times the area moved the energy by 0.02 eV on average (1%), and 0.19 at most. In 27 cases on nine crystalline faces, a slab half as thick again moved it by 0.01 eV on average (1%) and 0.08 at most, but on rutile TiO₂(110) the thickness moved it by up to 0.3 eV (12%).", "adsorption_energy_eV": {"r²SCAN+rVV10": -0.17, "rev-vdW-DF2": -0.12, "RPBE-D3": -0.07, "HSE06-D3": -0.14, "ωB97M-V": -0.15}, "agreement": "The 5 functionals agree on the sign. They span 0.10 eV, or 59% of r²SCAN+rVV10's value.", "in_r²SCAN+rVV10": {"geometry": {"about": "A bond here is a distance within 0.4 Å of the sum of two covalent radii, or 0.3 Å with H.", "binding": "1 of its O is bonded to 1 La of the surface.", "bonds_to_the_surface": {"adsorbate O to surface La (which had bonds to 6 O)": {"ang": [3.01], "bond_index_ICOBI": [0.11]}}, "height_of_its_lowest_O_over_the_outermost_O_ang": 2.4, "its_most_changed_bonds_free_and_adsorbed_ang": {"O–O": [[1.205, 1.205]]}, "largest_move_in_the_slab_but_for_H_ang": {"O": 0.01}, "shortest_distance_to_its_periodic_images_ang": 10.81}, "parts_of_the_energy_eV": {"straining_the_slab": 0.0, "straining_the_adsorbate": 0.0, "joining_the_two_in_those_shapes": -0.17}, "rVV10's_term_within_the_whole_eV": -0.09, "bader_charges_e": {"net_on_the_adsorbate's_atoms": -0.02, "at_its_closest_bonds_before_and_after": {"adsorbate O": [0.0, -0.04], "surface La (which had bonds to 6 O)": [2.09, 2.09]}}, "dipole_of_the_free_adsorbate_debye": 0.0, "shift_of_the_vacuum_level_on_adsorption_eV": -0.06, "moments_muB": {"free_adsorbate": 2.0, "clean_slab": 0.0, "slab_with_the_adsorbate": 2.0, "of_which_on_the_adsorbate_by_hirshfeld": 1.97}, "vibrations": {"about": "Harmonic and unscaled. The slab is fixed. Modes against the surface are rough, and those under 100 cm⁻¹ aren't listed.", "free_per_cm": [1627], "adsorbed_per_cm": [1612, 101], "change_of_zero_point_energy_on_adsorption_eV": 0.02}, "structure": {"about": "In Å, from the slab's nearest atom, with z along the outward normal.", "cell_ang": [[11.786, 0.0, 0.0], [-5.893, 10.207, 0.0], [0.0, 0.0, 27.0]], "adsorbate": ["O -0.27 -0.16 3.00", "O -1.27 -0.73 3.37"], "nearest_atoms_of_the_slab": ["La 0.00 0.00 0.00", "O -1.97 1.13 0.59", "O 0.00 -2.27 0.59", "O 1.96 1.13 0.60", "O -3.93 -2.27 0.61", "La -3.94 0.00 0.00", "La -1.97 -3.40 0.00", "O -1.97 -1.14 -1.51", "La -1.97 3.40 0.00", "La 1.96 -3.40 0.00"]}}, "orbital_levels_from_the_vacuum_eV": {"about": "A thin slab's edges differ from a thick crystal's, and may be those of either face. An empty level within 1.2 eV of the vacuum is left out.", "r²SCAN+rVV10": {"clean_slab_over_the_whole_zone": {"highest_filled": -5.74, "lowest_empty": -1.34}, "free_adsorbate": {"highest_filled": -7.38, "lowest_empty": -3.94}, "clean_slab_on_the_mesh": {"highest_filled": -5.81, "lowest_empty": -1.34}, "with_the_adsorbate_on_the_mesh": {"highest_filled": -5.74, "lowest_empty": -4.39, "shares_of_those_on_the_adsorbate": [0.0, 0.97]}}, "HSE06": {"clean_slab_over_the_whole_zone": {"highest_filled": -6.36}, "free_adsorbate": {"highest_filled": -8.58, "lowest_empty": -3.29}, "clean_slab_on_the_mesh": {"highest_filled": -6.44}, "with_the_adsorbate_on_the_mesh": {"highest_filled": -6.37, "lowest_empty": -3.7, "shares_of_those_on_the_adsorbate": [0.0, 0.97]}}}, "runs_below": "They are those on the slab with its adsorbate, and any that ran out of memory. The references' had like inputs, and are left out with their warnings. The first steps were stopped after six on purpose, which the DFT code can call a failure.", "run_times": ["search for poses with the learned potential PET-MAD-S 1.6.0 and D3 (92 atoms): 471 s on 16 vCPUs (Intel Xeon).", "r²SCAN+rVV10 first steps from several poses in the DFT code, 3 runs (92 atoms): 154 to 440 s each on 8 vCPUs (AMD EPYC).", "r²SCAN+rVV10 relaxation, 4 runs (92 atoms): 227 to 518 s each on 8 vCPUs (AMD EPYC, Intel Xeon).", "r²SCAN+rVV10 forces at displaced structures, for vibrations, in the DFT code (92 atoms): 545 s on 8 vCPUs (AMD EPYC).", "r²SCAN+rVV10 single point (92 atoms): 434 s on 8 vCPUs (AMD EPYC).", "rev-vdW-DF2 and RPBE single points (92 atoms): 1,121 s on 8 vCPUs (AMD EPYC).", "HSE06 single point (92 atoms): 26 s on one H200.", "ωB97M-V single point (92 atoms): 91 s on one H200."]}